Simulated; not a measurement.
{"formula": "Na3SbS4", "space_group": "P-42_1c", "property": "the phonon spectrum, its stability, and the vibrational entropy and zero-point energy", "method": {"name": "harmonic phonons, starting from the crystal as relaxed in r²SCAN", "program": "dft", "settings": {"functional": "r2SCAN"}, "run_in": "r²SCAN", "as_run": ["Harmonic phonons with r²SCAN, by frozen waves at 6 distinct wavevectors, interpolated by phonopy from a superlattice that is at least 14 Å across. The LO–TO splitting is from Born charges and ε∞ found by perturbation theory with r²SCAN."], "by_quantity": ["standard entropy: r²SCAN, harmonic, at 298 K", "heat capacity: r²SCAN, harmonic, at constant volume, at 298 K", "highest phonon at Γ without LO–TO splitting: r²SCAN, harmonic"], "in_general": "Force constants come from frozen waves, after relaxing the crystal again if the functional is another, and the LO–TO splitting from Born charges. Anharmonicity is left out, so a structure that heat keeps stable can have imaginary modes. Soft modes depend strongly on the cell, and therefore on the functional. Nine in ten simple crystals' entropies lie within 6% of measured ones (76 tests; CRC Handbook; Robie and Hemingway, 1995). The DFT code gives the forces and Born charges. Our own scripts find the force constants and frequencies at the calculated wavevectors. phonopy interpolates between them, and the scripts sum over its modes."}, "notes": ["Harmonic phonons with r²SCAN, by frozen waves at 6 distinct wavevectors, interpolated by phonopy from a superlattice that is at least 14 Å across. The LO–TO splitting is from Born charges and ε∞ found by perturbation theory with r²SCAN.", "Dispersion: every mode's frequency in cm⁻¹ along three lines from Γ, in the reciprocal axes of the conventional cell, up to the wave that doubles the primitive cell. A point with * is interpolated. At ζ = 0 the modes have the field of a long wave along that line."], "values": {"has_no_imaginary_phonon_by_r²SCAN": true, "lowest_optical_phonon_at_Γ_(negative_if_imaginary)_by_r²SCAN_in_cm⁻¹": 27, "highest_phonon_at_Γ_without_the_LO_shift_by_r²SCAN_in_cm⁻¹": 392, "lowest_phonon_among_the_waves_that_double_the_cell_(negative_if_imaginary)_by_r²SCAN_in_cm⁻¹": 24, "most_imaginary_phonon_(negative_or_0_if_there_is_none)_by_r²SCAN_in_cm⁻¹": 0, "top_of_the_phonon_spectrum_by_r²SCAN_in_cm⁻¹": 402, "mean_phonon_frequency_by_r²SCAN_in_cm⁻¹": 169, "ratio_of_the_lowest_phonon_gap's_upper_edge_to_its_lower_(1_if_there_is_no_gap)_by_r²SCAN": 1.52, "zero-point_energy_by_r²SCAN_in_meV_per_atom": 31.4, "vibrational_entropy_at_298_K_by_r²SCAN_in_J/(K·mol_of_atoms)": 35.9, "harmonic_heat_capacity_at_298_K_by_r²SCAN_in_J/(K·mol_of_atoms)": 23.2}, "structure": {"cell": {"a": 7.133, "c": 7.34}, "sites": [["Na", "2a", 0, 0, 0], ["Na", "4d", 0, 0.5, 0.0783], ["Sb", "2b", 0, 0, 0.5], ["S", "8e", 0.1702, 0.2104, 0.3191]], "relaxed_in": "r²SCAN", "starting_structure": "a measured one from the Crystallography Open Database"}, "notes_on_the_results": {"notes": ["Stability: no mode is imaginary at the wavevectors that were calculated, and the interpolation finds none between them, though it can miss a weak instability to a uniform strain.", "At Γ the optical modes are at 27 (×2), 58 (×2), 72, 74, 77 (×3), 93 (×2), 113 (×2), 116, 123, 129 (×2), 134, 137, 141 (×2), 142, 142, 154, 159 (×2), 162, 176, 177 (×2), 180, 191, 196, 196 (×2), 212 (×2), 363, 366, 379, 380 (×2), 391 and 392 (×2) cm⁻¹. That is without the field of a longitudinal wave, with which the highest is 402 cm⁻¹. No mode elsewhere is higher.", "On the zone's boundary, where a wave doubles the cell, the lowest mode at each point is 24 cm⁻¹ at Z, 33 cm⁻¹ at X, 35 cm⁻¹ at M, 43 cm⁻¹ at R and 55 cm⁻¹ at A. The softest has 59% of its kinetic energy on Na, 30% on S and 11% on Sb, and moves the atoms mostly perpendicular to c. Na moves furthest.", "Branches, with each element's share of their kinetic energy: 40 from 0 to 239 cm⁻¹ (45% Na, 44% S, 11% Sb); 2 from 363 to 366 cm⁻¹ (100% S); 6 from 379 to 402 cm⁻¹ (76% S, 24% Sb). The widest gap between them spans 124 cm⁻¹. The lowest gap runs from 239 to 363 cm⁻¹, and the frequency of its upper edge is 1.52 times that of its lower edge.", "The mean frequency is 169 cm⁻¹. By element it is 124 for Na, 163 for Sb and 204 for S. At 298 K the root-mean-square displacement along one axis, averaged over all directions, is 0.213 Å for Na, 0.123 Å for Sb and 0.156 Å for S.", "The zero-point energy is 31.4 meV per atom, and the vibrational free energy, with it, is −28 meV per atom at 298 K, −169 at 600 K and −416 at 1000 K. At 298 K the entropy is 35.9 and the heat capacity at constant volume 23.2 J/(K·mol of atoms), which is 93% of 3R. These leave out anharmonicity and thermal expansion.", "Along (ζ, 0, 0), ζ = 0: 0 (×3), 27 (×2), 58, 70, 72, 74, 77 (×2), 81, 93, 99, 113 (×2), 116, 123, 129, 129, 134, 137, 141 (×2), 142, 142, 154, 159 (×2), 162, 176, 177, 178, 180, 191, 196, 196, 212 (×2), 239, 363, 366, 379, 380, 391, 392 (×2), 402; ζ = 1/4*: 20, 22, 32, 44, 45, 62, 62, 73, 76, 77, 78, 83, 97, 99, 107, 112, 113, 119, 129, 131, 135, 136, 139, 139, 142, 144, 152, 161, 162, 163, 168, 175, 179, 180, 192, 193, 200, 206, 215, 235, 363, 365, 379, 381, 388, 389, 394, 401; ζ = 1/2: 33 (×2), 44 (×2), 64 (×2), 69 (×2), 73 (×2), 88 (×2), 99 (×2), 106 (×2), 113 (×2), 127 (×2), 137 (×2), 140 (×2), 141 (×2), 154 (×2), 166 (×2), 171 (×2), 178 (×2), 195 (×2), 198 (×2), 224 (×2), 364 (×2), 383 (×2), 384 (×2), 398 (×2).", "Along (ζ, ζ, 0), ζ = 0: as above; ζ = 1/4*: 22, 36, 37, 51, 59, 64, 67, 68, 73, 75, 81, 87, 97, 101, 107, 110, 113, 115, 128, 133, 134, 136 (×2), 139, 144, 148, 152, 153, 161, 165, 168, 172, 174, 184, 196, 199, 201, 206, 209, 226, 364, 365, 380, 381, 386, 389, 393, 399; ζ = 1/2: 35 (×2), 56 (×2), 61 (×2), 74 (×2), 86 (×2), 86 (×2), 97 (×2), 110 (×2), 119 (×4), 135 (×2), 138 (×2), 143 (×2), 152 (×2), 161 (×2), 168 (×2), 193 (×2), 195 (×2), 199 (×2), 204 (×2), 364 (×2), 381 (×2), 385 (×2), 394 (×2).", "Along (0, 0, ζ), ζ = 0: 0 (×3), 27 (×2), 58 (×2), 72, 77 (×3), 84, 93 (×2), 113 (×2), 116, 123, 129 (×2), 134, 141 (×2), 142, 142, 146, 154, 159 (×2), 176, 177 (×2), 180, 183, 191, 196 (×2), 212 (×2), 221, 363, 366, 380 (×2), 391, 392 (×2), 401; ζ = 1/4*: 15 (×2), 32 (×2), 38, 55 (×2), 74 (×2), 78, 86, 92, 95 (×2), 112 (×2), 118, 120, 128, 131 (×2), 136, 139, 139 (×2), 140, 159, 163 (×2), 172, 176 (×2), 177, 182, 197 (×2), 198, 208 (×2), 217, 363, 365, 381 (×2), 390 (×2), 392, 399; ζ = 1/2: 24 (×2), 33 (×2), 60 (×2), 67 (×2), 68 (×2), 96 (×2), 106 (×2), 113 (×2), 113 (×2), 127 (×2), 133 (×2), 133 (×2), 137 (×2), 164 (×2), 169 (×2), 171 (×2), 179 (×2), 201 (×2), 203 (×2), 208 (×2), 364 (×2), 383 (×2), 386 (×2), 396 (×2)."]}, "run_times": {"this_calculation": ["r²SCAN single point (16 atoms, 128 k-points): 19 s on 4 vCPUs (AMD EPYC).", "r²SCAN single point, 57 runs: from 11 s (16 atoms, 128 k-points) to 67 s (32 atoms, 64 k-points) on 16 vCPUs, summing to 31 min.", "r²SCAN DFPT permittivity and Born charges with their ground state (16 atoms, 48 k-points, further k-points of its own for the field's response): 15 s on 16 vCPUs (AMD EPYC).", "phonopy, phonon spectrum and thermal properties from given force constants (16 atoms): 4 s on 4 vCPUs (AMD EPYC).", "phonopy, phonon dispersion from given force constants (16 atoms): 2 s on 4 vCPUs (AMD EPYC).", "Together these used 8.2 vCPU-hours."]}}